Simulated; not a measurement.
{"formula": "Nb2Co2Au", "space_group": "P4/mbm", "property": "Mössbauer parameters", "of": {"nucleus": "197Au"}, "method": {"name": "r²SCAN", "program": "dft", "known_error": "Those of linear gold(I) were 11 to 38% too small, and those of square-planar gold(III) up to 1.9 mm/s off, most of all where the measured one is near zero. These runs use the DFT code's usual PAW data, as the ground state did."}, "notes": ["The hyperfine field rests on the calculated magnetic order, leaves out its orbital and dipolar parts, which can be as large, and isn't given as a value. It has hardly been tested at this nucleus, and may be several times off.", "Spin–orbit coupling is left out, which can move the gradients at and beside Au. In our tests it moved some heavy elements' by next to nothing, and Bi's in Bi₂Se₃ by over half.", "The gradients are those of the magnetic state, whose order, uneven filling of the orbitals or slight distortion can give a site a gradient or an asymmetry that the structure's symmetry forbids.", "The line was fitted to shifts from −1.47 to +2.45 mm/s, so one outside that range may be further off.", "The remaining notes are on the crystal's structure and ground state.", "r²SCAN puts the magnetic metals Cr, Fe and Co too low in energy beside many of their compounds, so one that has been made can seem unstable, most of all where that element is among its competing phases.", "r²SCAN can give a metal moments that are too large, or that the real one lacks, and can choose the wrong order."], "values": {"sites": {"Au": {"isomer_shift_mm_per_s": null, "quadrupole_splitting_mm_per_s": 2.28, "Vzz_1e21_V_per_m2": 21.5, "asymmetry": 0, "Vzz_axis": "along c (towards a neighbouring Au)", "contact_hyperfine_field_T": null}}}, "structure": {"cell": {"a": 6.973, "c": 3.033}, "sites": [["Nb", "4g", 0.1679, 0.6679, 0], ["Co", "4h", 0.3693, 0.8693, 0.5], ["Au", "2b", 0, 0, 0.5]], "relaxed_in": "r²SCAN", "starting_structure": "a calculated one from the Open Quantum Materials Database"}, "ground_state": {"method": "r²SCAN", "program": "dft", "energy_above_hull_meV_per_atom": 12, "magnetic_order": "antiferromagnetic"}, "notes_on_the_results": {"notes": ["The parameters are for atoms at rest. Velocities are for the γ ray of 77.3 keV. The splitting has the sign of eQVzz, for the ground level's tabulated quadrupole moment Q of +547 mb (Stone, IAEA, INDC(NDS)-0833, 2021).", "At Au the isomer shift comes out as +3.16 mm/s.", "At Au the calculation gives a contact hyperfine field of zero.", "By Löwdin's projections in the DFT code, Au's d orbitals hold 9.54 electrons, and dxy + dx²−y² − (dxz + dyz)/2 − dz² is −0.05, with z along the axis of Vzz. These counts move charge from anions to cations, so they compare only between sites with like neighbours, and to about 0.03 electron. A positive imbalance makes Vzz more positive, but uneven p orbitals, which aren't counted, often outweigh it.", "The isomer shift is against a source in Pt, from the density at the nucleus by a straight line that is fitted to the measured shifts of 12 sites. It misses those by nearly a fifth of their range, so the shift isn't given as a value."]}, "run_times": {"this_property": ["r²SCAN single point with electric field gradients (10 atoms, 2,592 k-points, spin-polarised): 2.8 min on 16 vCPUs (Intel Xeon).", "r²SCAN single point with electric field gradients on a coarser k-mesh as a check (10 atoms, 1,274 k-points, spin-polarised): 3.5 min on 4 vCPUs (Intel Xeon).", "r²SCAN single point (10 atoms, 550 k-points, spin-polarised): 55 s on 16 vCPUs (AMD EPYC).", "Together these used 74 vCPU-minutes."]}}